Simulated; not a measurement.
{"formula": "YAgSn2", "space_group": "P4/mmm", "property": "electric field gradients and quadrupole couplings", "method": {"name": "r²SCAN", "program": "dft", "known_error": "In our tests on 74 crystals, 83 quadrupole couplings of various elements lay typically 10% from the measured ones, and within 25% four times in five, though small ones can be far off."}, "notes": ["The gradients are for atoms at rest. Vzz is the tensor's principal value of largest size.", "Spin–orbit coupling is left out, which can move the gradients at and beside Sn. In our tests it moved some heavy elements' by next to nothing, and Bi's in Bi₂Se₃ by over half.", "The remaining notes are on the crystal's structure and ground state.", "r²SCAN puts grey tin, the reference for Sn, about 0.1 eV per atom too far below white tin, the metal (against the real difference in Mehl et al., arXiv:2010.07168). So a metal's formation energy can be about 0.1 eV too high for each Sn atom, as our fit to measured intermetallics also finds, with a wide scatter. That changes its energy above the hull only where elemental Sn is a competing phase."], "caution": "Some of these results are doubtful; see the notes after them.", "values": {"sites": {"Y": {"Vzz_1e21_V_per_m2": 0.08, "asymmetry": 0.0}, "Ag": {"Vzz_1e21_V_per_m2": 0.91, "asymmetry": 0.0, "Vzz_axis": "along c"}, "Sn": {"Vzz_1e21_V_per_m2": 20.6, "asymmetry": 0.56}}}, "structure": {"cell": {"a": 4.629, "c": 4.383}, "sites": [["Y", "1a", 0, 0, 0], ["Ag", "1c", 0.5, 0.5, 0], ["Sn", "2e", 0, 0.5, 0.5]], "relaxed_in": "r²SCAN", "starting_structure": "a calculated one from the Materials Project"}, "ground_state": {"method": "r²SCAN", "program": "dft", "energy_above_hull_meV_per_atom": 65, "magnetic_order": "none"}, "notes_on_the_results": {"notes": ["By Löwdin's projections, Ag's d orbitals hold 9.82 electrons, and dxy + dx²−y² − (dxz + dyz)/2 − dz² is −0.01, with z along the axis of Vzz. These counts move charge from anions to cations, so they compare only between sites with like neighbours, and to about 0.03 electron. A positive imbalance makes Vzz more positive, but uneven p orbitals, which aren't counted, often outweigh it.", "At Y and Sn, a coarser mesh of k-points may change the gradient by up to a quarter, or by 0.04 × 10²¹ V/m² where it is small."]}, "run_times": {"this_property": ["r²SCAN single point with electric field gradients (4 atoms, 10,404 k-points): 13 s on 16 vCPUs (AMD EPYC).", "r²SCAN single point with electric field gradients (4 atoms, 4,312 k-points): 32 s on 4 vCPUs (AMD EPYC).", "r²SCAN single point (4 atoms, 2,200 k-points): 20 s on 4 vCPUs (AMD EPYC).", "Together these used 6.9 vCPU-minutes."]}}